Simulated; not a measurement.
{"formula": "MgPd2Bi", "space_group": "P4/mmm", "property": "optical response and colour of a metal", "method": {"name": "r²SCAN", "program": "dft", "known_error": "In our tests on 21 metals, its reflectance near 633 nm missed the measured one by 4 percentage points in the median, but by 19 to 28 in copper, TiN and AuAl₂, and in an earlier test by 38 in VN."}, "notes": ["The spectrum is that of independent particles, without local fields or spin–orbit coupling. The free electrons' damping isn't calculated, but taken as 0.1 eV. The transitions between bands are smeared by 0.1 eV, and their lifetimes, which would smooth peaks and dips, are left out.", "A reflectance is a flat surface's at normal incidence, and the colour is that of its mirror reflection in daylight. They and ε are means over polarisations. The film is free-standing and has that mean ε, and the sunlight is AM1.5G. The sphere is far smaller than the wavelength, and a value for a range is a mean over photon energy. The dip is the lowest clear local minimum from 390 to 750 nm, and its place is only rough.", "The lowest plasmon is taken as the first energy at which ε₁ rises through zero with an ε₂ under 2, or under 5 if that zero is sharp. The strongest peak of energy loss can lie far higher. Over 8 eV ε₁ often grazes zero, so the plasmon can be many eV wide, and another zero could have counted. Its energy hasn't been tested against measurement."], "caution": "The crystal's structure or ground state is in some doubt; see the notes after the results.", "structure": {"cell": {"a": 3.328, "c": 6.666}, "sites": [["Mg", "1a", 0, 0, 0], ["Pd", "2h", 0.5, 0.5, 0.2198], ["Bi", "1b", 0, 0, 0.5]], "relaxed_in": "r²SCAN", "starting_structure": "a calculated one from the Alexandria database"}, "values": {"unscreened_plasma_energy_of_free_electrons_eV": 5.55, "least_unscreened_plasma_energy_over_polarisations_eV": 5.07, "polarisation_of_plasmon_and_onset": "across c", "lowest_plasmon_eV": 10.68, "interband_onset_eV": null, "reflectance_percent": {"450 nm": 54, "550 nm": 61, "633 nm": 64, "650 nm": 63}, "permittivity_at_633_nm": {"ε1": -8.9, "ε2": 22}, "dip_in_reflectance": {"wavelength_nm": 740, "reflectance_percent": 60}, "interband_ε2": {"0.5 eV": 47, "0.75 eV": 48, "1 eV": 37, "1.25 eV": 27, "1.5 eV": 24, "2 eV": 21, "3 eV": 11, "5 eV": 6.6}, "plasmonic_quality_−ε1/ε2_at_633_nm": 0.4, "colour_CIELAB": {"L*": 83, "a*": 0, "b*": 7, "C*": 7}, "sunlight_absorbed_by_an_opaque_piece_percent": 35, "daylight_through_a_10_nm_film_percent": 25, "width_of_hyperbolic_range_eV": 0.0, "absorption_of_a_small_sphere_in_water_um2_per_um3": {"400 to 700 nm": 18, "700 to 1350 nm": 5.0}, "mean_interband_ε2_from_800_to_2500_nm": 36}, "ground_state": {"method": "r²SCAN", "program": "dft", "energy_above_hull_meV_per_atom": 81, "magnetic_order": "none"}, "notes_on_the_results": {"notes": ["The free electrons' plasma energy is 5.55 eV (5.8 across c and 5.1 along c). The plasmon is given for light polarised across c, where the crystal conducts best. With the transitions between bands, the lowest plasmon lies at 10.68 eV, where that polarisation's ε₁ rises through zero and ε₂, with the free electrons' part, is 1.6.", "For light polarised across c, the ε₂ of the transitions between bands is already over 1 at 0.3 eV, the lowest energy that is looked at, so no onset is given. A clear window, in which it stays under 1 just above the plasmon, is looked for only where the plasmon lies under 5 eV.", "At 633 nm, by axis, ε is −13 + 23i across c and −0.39 + 21i along c. Depending on the polarisation, it reflects 68% across c and 55% along c, a contrast of 14 points by the unrounded values.", "The absorption of a small sphere of it in water has no strong, clear peak between 0.5 and 5 eV, but rises to 81 μm² per μm³ by 5 eV. The sphere's plasmon needs ε₁ near −3.5 and a small ε₂.", "From 1.83 eV to 1.93 eV, ε₁ is negative for one polarisation and positive for another. But to count as hyperbolic it has to be larger in size than ε₂ in both, and no such range is 0.05 eV wide. Within that stretch it comes nearest at 1.88 eV, where ε is −13 + 26i across c and 0.35 + 19i along c.", "The remaining notes are on the crystal's structure and ground state.", "Another structure of this formula, one built by analogy in space group Fm-3m, lies 24 meV per atom below the crystal."]}, "run_times": {"this_property": ["r²SCAN single point with independent-particle optics (4 atoms, 810 k-points, 405-point k-mesh for the optics, 65 bands, k·p interpolation between the k-points): 42 s on 4 vCPUs (Intel Xeon)."]}}